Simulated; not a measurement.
{"formula": "Ce2Ir5B2", "space_group": "R-3m", "property": "relaxed structure and formation energy", "method": {"name": "r²SCAN", "program": "dft", "known_error": "On alloys and other crystals with few anions or none in our tests, it missed measured formation enthalpies by 0.05 eV per atom and volumes by 1.5% on average."}, "notes": ["A learned potential took the relaxation's first steps, and DFT finished it. No distortion of lower symmetry was looked for, except any that an order of spins or orbitals brings, so the crystal may be unstable against one.", "The values with spin–orbit coupling rest on a further run, with no atom moved and the spins started along c. All the others leave it out.", "The hull is built from a list of measured and predicted phases of these elements, in the same method. Most of those were relaxed by a learned potential and then loosely by DFT, which in a few left the potential's cell as it was.", "In our tests the cohesive energies of 22 transition metals missed by 0.4 eV per atom on average, and a compound carries its elements' errors in proportion.", "The states at the Fermi level are averaged over about 0.1 eV.", "A label such as Ce1 counts that element's sites, in the structure's order.", "The formation energy is relative to fcc Ce, fcc Ir and α-rhombohedral B.", "Our list of phases has no other structure of this formula, so none was compared.", "r²SCAN leaves the 4f electron of trivalent Ce at the Fermi level, which can make an insulator a metal. A partly filled 4f shell has several states in r²SCAN, and a calculation can end in one that is up to 0.1 eV per atom above the lowest.", "r²SCAN can give a metal moments that are too large, or that the real one lacks, and can choose the wrong order.", "The moment on Ce is the spin alone, without the orbital moment, which opposes the spin and is usually larger."], "caution": "Some of these results are doubtful; see the notes after them.", "values": {"formation_energy_eV_per_atom": -0.811, "energy_above_hull_meV_per_atom": 0, "cohesive_energy_eV_per_atom": 7.03, "band_gap_eV": 0.0, "states_at_fermi_level_per_eV_per_atom": 0.57, "unenhanced_sommerfeld_coefficient_mJ_per_K2_per_mol_of_atoms": 1.34, "density_g_per_cm3": 15.32, "volume_Å3_per_atom": 15.21, "magnetic_order": "ferromagnetic", "kind_of_order_is_decided_in_this_method": false, "net_moment_μB_per_formula_unit": 0.87, "formation_energy_with_spin_orbit_eV_per_atom": -0.803, "band_gap_with_spin_orbit_eV": 0.0, "states_at_fermi_level_with_spin_orbit_per_eV_per_atom": 0.66, "dimensions_of_bonding": 3, "is_polar": false, "nearest_neighbours_Å": {"Ir–B": 2.14, "Ir–Ir": 2.7, "Ce–Ir": 3.1}, "neighbours": {"Ce1": "12 Ir (3 at 3.13, 3 at 3.20 and 6 at 3.27 Å) and 4 Ce (1 at 3.21 and 3 at 3.30 Å)", "Ce2": "12 Ir (6 at 3.10 and 6 at 3.17 Å), 2 Ce at 3.15 and 3.21 Å and 6 B at 3.17 Å", "Ir1": "6 Ir at 2.72 Å and 6 Ce at 3.20 Å [icosahedron]", "Ir2": "4 B (2 at 2.21 and 2 at 2.23 Å), 6 Ir (4 at 2.75 and 2 at 3.01 Å) and 4 Ce at 3.17 Å", "Ir3": "2 B at 2.14 and 2.16 Å (95° apart), 6 Ir at 2.70 to 3.01 Å and 5 Ce (2 at 3.10, 1 at 3.13 and 2 at 3.27 Å)", "B1 and B2": "6 Ir at 2.14 to 2.23 Å and 3 Ce at 3.17 Å"}, "lowest_mixture_of_other_formulas": [{"formula": "Ce3Ir7B2", "space_group": "R-3m", "share_of_atoms": 0.711, "formation_energy_eV_per_atom": -0.809, "structure_is_from": "Alexandria"}, {"formula": "Ce2Ir5B4", "space_group": "Fmmm", "share_of_atoms": 0.163, "formation_energy_eV_per_atom": -0.806, "structure_is_from": "Alexandria"}, {"formula": "Ce2Ir9B6", "space_group": "P6/mmm", "share_of_atoms": 0.126, "formation_energy_eV_per_atom": -0.663, "structure_is_from": "Alexandria"}], "energy_above_that_mixture_meV_per_atom": -21}, "measured": ["Measured at an unlisted temperature: a = 5.477 Å and c = 31.518 Å (Salamakha et al., Journal of Alloys and Compounds, 2003; COD 1510976). The relaxed volume is 0.3% larger. In the measured cell, the relaxed fractional coordinates put every atom within 0.03 Å of its measured place.", "Measured: volume 15.16 Å³/atom (diffraction)."], "structure": {"cell": {"a": 5.492, "c": 31.444}, "sites": [["Ce", "6c", 0, 0, 0.3476], ["Ce", "6c", 0, 0, 0.4499], ["Ir", "3a", 0, 0, 0], ["Ir", "9d", 0.5, 0, 0.5], ["Ir", "18h", 0.164, 0.836, 0.929], ["B", "6c", 0, 0, 0.1177], ["B", "6c", 0, 0, 0.2167]], "relaxed_in": "r²SCAN", "before_relaxation": {"source": "a measured one from the Crystallography Open Database", "space_group": "R-3m", "cell": {"a": 5.477, "c": 31.518}, "sites": [["Ce", "6c", 0, 0, 0.3483], ["Ce", "6c", 0, 0, 0.4493], ["Ir", "3a", 0, 0, 0], ["Ir", "9d", 0.5, 0, 0.5], ["Ir", "18h", 0.1646, 0.8354, 0.9294], ["B", "6c", 0, 0, 0.1178], ["B", "6c", 0, 0, 0.2174]]}}, "notes_on_the_results": {"notes": ["The relaxed crystal is itself among the listed phases, one from the Materials Project, and the Materials Project or the COD lists a sample in its space group.", "The magnetic order is undecided, since the lowest states are too close to rank with confidence."]}, "run_times": {"relaxation_and_ground_state": ["r²SCAN single point, 2 runs (18 atoms): 81 s (49 k-points, spin-polarised) and 1.8 min (196 k-points, light settings) on 4 vCPUs (AMD EPYC).", "r²SCAN single point, 13 runs (spin-polarised): from 47 s (18 atoms, 200 k-points, light settings) to 12 min (72 atoms, 64 k-points, light settings) on 16 vCPUs (AMD EPYC), summing to 33 min.", "r²SCAN relaxation (18 atoms, 196 k-points, spin-polarised, 6 steps): 3.0 min on 16 vCPUs (AMD EPYC).", "r²SCAN single point with band energies (18 atoms, 392 k-points, bands at 98 k-points, spin-polarised): 1.7 min on 16 vCPUs (AMD EPYC).", "r²SCAN single point with density of states (18 atoms, 81 k-points, 648-point k-mesh for the density of states, spin-polarised): 47 s on 16 vCPUs (AMD EPYC).", "r²SCAN+SOC single point with density of states (18 atoms, 81 k-points, 648-point k-mesh for the density of states): 7.7 min on 16 vCPUs (AMD EPYC).", "Together these used 13 vCPU-hours."]}}